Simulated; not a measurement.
{"formula": "LaMgGeF", "space_group": "P4/nmm", "property": "spin–orbit splittings at the band edges", "method": {"name": "r²SCAN with spin–orbit coupling", "program": "dft", "known_error": "In our tests on 11 semiconductors with no atom heavier than tellurium, r²SCAN's split-off energies were typically 5% under the measured ones (in Carrier and Wei, arXiv:cond-mat/0403409), while its gaps are usually too narrow, and its spin splittings have had only one test against measurement (Sakano et al., arXiv:1205.3005)."}, "notes": ["The bands, and so the gap, were made self-consistent with spin–orbit coupling, with no atom moved.", "The crystal has an inversion, which with time reversal keeps every level twofold, so no band's spins are split."], "caution": "Some of these results are doubtful; see the notes after them.", "structure": {"origin_choice": 2, "cell": {"a": 4.201, "c": 9.117}, "sites": [["La", "2c", 0.25, 0.25, 0.3327], ["Mg", "2a", 0.75, 0.25, 0], ["Ge", "2c", 0.25, 0.25, 0.8087], ["F", "2b", 0.75, 0.25, 0.5]], "relaxed_in": "r²SCAN", "starting_structure": "a calculated one from the Alexandria database"}, "values": {"r²SCAN_gap_without_the_coupling_eV": 0.3, "r²SCAN_gap_with_the_coupling_eV": 0.23, "valence_top_at": "Γ", "conduction_bottom_at": "Γ", "valence_spin_splitting_meV": 0, "valence_spin_splitting_coefficient_α_eV_Å": 0, "conduction_spin_splitting_meV": 0, "conduction_spin_splitting_coefficient_α_eV_Å": 0}, "ground_state": {"method": "r²SCAN", "program": "dft", "energy_above_hull_meV_per_atom": 4, "magnetic_order": "none"}, "notes_on_the_results": {"notes": ["In so narrow a gap the coupling may have inverted the bands, which this calculation doesn't check.", "Without the coupling, neither edge is a threefold level that lies clear of the other bands, so no split-off energy is given.", "The remaining notes are on the crystal's structure and ground state.", "In r²SCAN, a gap as narrow as this crystal's is often half the real one, or less."]}, "run_times": {"this_property": ["r²SCAN+SOC single point with band energies (8 atoms, 100 k-points, with a search for the band edges over many further k-points): 7 s on 16 vCPUs (AMD EPYC)."]}}